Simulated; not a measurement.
{"formula": "La2Sn3", "space_group": "P-1", "property": "Bader charges", "method": {"name": "r²SCAN, with Bader's analysis of the density", "program": "our DFT code", "known_error": "In our tests on over 100 crystals, our DFT code's and VASP's mean charges of an element differed by 0.01 e in the median, and by about 0.3 e at most, in perchlorates, where our DFT code's match a calculation with all the electrons."}, "notes": ["Sites are numbered by element in the order of the structure's list, and are given only where an element's atoms differ by 0.05 e or more.", "A Bader charge is not an oxidation state: in a salt it's usually smaller, and in an alloy it also counts how the atoms share the space.", "Our own script averages the atoms' charges, and gives any maximum of the density on a bond between two like atoms of a non-metal or metalloid to those atoms.", "Electrons between the atoms, as in an electride, count as an atom's unless the density has a maximum there.", "The values leave out spin–orbit coupling."], "values": {"mean_charges_e": {"La": 1.36, "Sn": -0.91}, "charges_of_unlike_sites_e": {"La1": 1.39, "La2": 1.36, "La3": 1.35, "La4": 1.34, "Sn1": -1.11, "Sn2": -0.85, "Sn3": -0.83, "Sn4": -0.79, "Sn5": -1.07, "Sn6": -0.78}, "mean_basin_volumes_Å3": {"La": 25.3, "Sn": 33.6}}, "structure": {"cell": {"a": 6.572, "b": 8.758, "c": 11.383, "alpha": 107.55, "beta": 96.84, "gamma": 99.92}, "sites": [["La", "2i", 0.0417, 0.2463, 0.4476], ["La", "2i", 0.1321, 0.249, 0.8788], ["La", "2i", 0.3265, 0.536, 0.2451], ["La", "2i", 0.4417, 0.0706, 0.1648], ["Sn", "2i", 0.0511, 0.8486, 0.8798], ["Sn", "2i", 0.1822, 0.5439, 0.7241], ["Sn", "2i", 0.2248, 0.9078, 0.3655], ["Sn", "2i", 0.333, 0.0983, 0.6339], ["Sn", "2i", 0.3463, 0.6663, 0.9953], ["Sn", "2i", 0.437, 0.6611, 0.5533]], "relaxed_in": "r²SCAN", "starting_structure": "a calculated one from the Materials Project"}, "ground_state": {"method": "r²SCAN", "program": "our DFT code", "energy_above_hull_meV_per_atom": 0, "magnetic_order": "none"}, "run_times": {"this_property": ["Our DFT code, r²SCAN single point with Bader charges (20 atoms, 160 k-points): 67 s on 16 vCPUs (AMD EPYC)."]}}